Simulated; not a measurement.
{"material": "In(101) on La₂O₃(0001) (A-type sesquioxide structure)", "family": "metal films on oxides and halides", "design": {"metal": "In(101)", "substrate": "La2O3(0001)"}, "interface": "In(101) on La₂O₃(0001) (A-type sesquioxide structure)", "metal_structure": "body-centred tetragonal", "model": "A clean film on a clean face, at 0 K. It is strained to a common cell with at least six of its atoms to a layer, and never to a smaller one or a multiple of that, even where the two lattices match, so it usually meets the face at many different sites. The work of adhesion is the work to part them, or twice the metal's surface energy if that is less. The contact angle follows from it by the Young–Dupré equation.", "method": "r²SCAN+rVV10 with PAW at 450 eV, in the DFT code. The learned potential PET-MAD searched for the face's reconstruction and the film's placing, and DFT relaxed the lowest that it found, with the ceramic's lower half held and the film's outer layers rigid. There is no dipole correction. Each material's crystal and surface energy, and an insulator's band edges, were calculated once beforehand, and aren't among this design's timed runs.", "check_against_measurements": {"summary": "The work of adhesion was compared with published wetting, mostly read at second hand (Harding 1970, Ogino 1973, Li 1992, Gladkikh 2015, and others). Nearly all is of liquid drops, whose works were divided by 0.78, the median ratio of the liquids' measured tensions to the calculated surface energies. On 46 pairs, changes were 0.73 J/m² off, against 0.84 for predicting none, but changes of substrate alone were no better than predicting none, and Fe, Co and Ni on silica came out about 1 J/m² too low. So the least change is supported only for a change of metal. A single contact angle, fitted to all pairs, does better, at 0.60. Pairs that reacted in the laboratory were left out, though some are allowed here, such as Ti on MgO. The angle was not scored, and the height and the barrier are unchecked. Three pairs that were found later, on Y₂O₃ and BaTiO₃, were missed by 0.4 to 0.6 J/m², and leave those figures nearly as they are. Only 16 of the listed crystals were compared, so the rest are unchecked, as are films of Sb, Bi and compounds.", "properties": {"work of adhesion": {"bar": "missed, with an error in a change of 0.73 J/m² where at most 0.45 was allowed, and 73% of signs right where 80% were needed", "least_change_taken_as_resolved": "0.8 J/m²"}}, "failed": {"a work of adhesion's change between two substrates": "an error in a change of 0.68 J/m², against a bar of 0.45 and 0.60 for predicting no change"}}, "caution": "Some of these results are doubtful; see the notes after them.", "work_of_adhesion_J_per_m2": 0.59, "work_to_part_J_per_m2": 0.59, "work_to_part_before_sides_relax_J_per_m2": 0.84, "work_to_part_by_PET_MAD_J_per_m2": 0.39, "given_back_as_sides_relax_J_per_m2": {"film": 0.12, "ceramic": 0.13}, "contact_angle_degrees": 82, "metal_surface_energy_J_per_m2": 0.52, "ceramic_surface_energy_mean_of_both_faces_J_per_m2": 0.98, "first_layer_above_highest_ceramic_atom_angstrom": 2.52, "first_layer_to_nearest_ceramic_atom": {"In–O": {"least_angstrom": 2.36, "mean_angstrom": 3.06, "film_atoms": 10, "film_atoms_near_the_least": 5, "near_means_within_angstrom": 0.35}, "In–La": {"least_angstrom": 3.52, "mean_angstrom": 3.7, "film_atoms": 10, "film_atoms_near_the_least": 10, "near_means_within_angstrom": 0.35}}, "in_the_top_angstrom_of_a_cell_of_the_bare_face": "1 O and 1 La", "area_angstrom2": 93.6, "film_principal_strains": [0.0366, -0.0497], "angle_as_laid_between_film_shortest_in_plane_bond_and_face_shortest_repeat_degrees": 26.3, "k_mesh": [4, 2, 1], "electron_barrier_with_HSE06_edges_eV": 1.69, "ceramic_HSE06_gap_on_its_mesh_eV": 5.29, "barrier_range_over_the_middle_atoms_eV": 0.41, "barrier_definition": "The bulk's HSE06 conduction edge, lined up on the electrostatic potential at the slab's middle atoms, less the slab's r²SCAN+rVV10 Fermi level. The range is the span of those atoms' line-ups. That span is between single sites of a thin, relaxed slab, and isn't the mean's error. In 173 test designs the innermost atoms alone moved the mean by at most about 0.25 eV.", "bulk_HSE06_and_r2SCAN_edges_seconds_on_16_CPUs": 53, "structure_relaxed_by_PET_MAD": {"cell_angstrom": [[0.0, 6.805, 0.0], [-13.75, 3.402, 0.0], [0.0, 0.0, 32.413]], "elements": ["O", "O", "O", "O", "O", "O", "O", "La", "La", "La", "La", "La", "La", "La", "O", "O", "O", "O", "O", "O", "O", "La", "La", "La", "La", "La", "La", "La", "O", "O", "O", "O", "O", "O", "O", "O", "O", "O", "O", "O", "O", "O", "La", "La", "La", "La", "La", "La", "La", "O", "O", "O", "O", "O", "O", "O", "La", "La", "La", "La", "La", "La", "La", "O", "O", "O", "O", "O", "O", "O", "In", "In", "In", "In", "In", "In", "In", "In", "In", "In", "In", "In", "In", "In", "In", "In", "In", "In", "In", "In", "In", "In", "In", "In", "In", "In", "In", "In", "In", "In", "In", "In", "In", "In", "In", "In", "In", "In", "In", "In"], "positions_angstrom": [[-9.816, 5.675, 5.5], [-11.78, 9.077, 5.5], [-5.888, 5.675, 5.5], [-7.852, 2.272, 5.5], [-13.745, 5.675, 5.5], [-1.959, 5.675, 5.5], [-3.923, 2.272, 5.5], [-7.84, 4.549, 6.103], [-9.804, 7.951, 6.103], [-3.911, 4.549, 6.103], [-5.876, 7.951, 6.103], [-11.768, 4.549, 6.103], [-13.733, 7.951, 6.103], [-1.947, 1.147, 6.103], [-9.841, 3.388, 7.606], [-11.805, 6.79, 7.606], [-5.912, 3.388, 7.606], [-7.876, 6.79, 7.606], [-0.019, 6.79, 7.606], [-1.983, 3.388, 7.606], [-3.948, 6.79, 7.606], [-9.818, 5.673, 9.084], [-11.782, 9.076, 9.084], [-5.889, 5.673, 9.084], [-7.853, 2.271, 9.084], [-13.746, 5.673, 9.084], [-1.96, 5.673, 9.084], [-3.925, 2.271, 9.084], [-7.857, 4.536, 9.743], [-9.822, 7.939, 9.743], [-3.929, 4.536, 9.743], [-5.893, 7.939, 9.743], [-11.786, 4.536, 9.743], [-0.0, 4.536, 9.743], [-1.964, 1.134, 9.743], [-9.82, 5.648, 11.647], [-11.801, 9.146, 11.532], [-5.9, 5.675, 11.567], [-7.816, 2.259, 11.487], [0.019, 2.248, 11.656], [-1.997, 5.653, 11.496], [-3.922, 2.266, 11.563], [-7.846, 4.476, 12.197], [-9.824, 7.99, 12.198], [-3.94, 4.543, 12.168], [-5.9, 7.947, 12.165], [-11.763, 4.536, 12.235], [-13.756, 7.977, 12.193], [-1.976, 1.078, 12.173], [-9.544, 3.167, 13.706], [-11.806, 7.251, 13.751], [-5.831, 3.39, 13.716], [-7.904, 6.892, 13.852], [-0.337, -0.181, 13.805], [-1.934, 3.395, 13.824], [-3.923, 6.811, 13.777], [-9.736, 5.733, 15.186], [-11.815, 9.058, 15.25], [-5.908, 5.692, 15.219], [-7.902, 2.297, 15.308], [-0.071, 2.282, 15.124], [-1.951, 5.693, 15.351], [-3.948, 2.282, 15.089], [-7.834, 4.576, 15.751], [-9.876, 7.929, 16.08], [-3.971, 4.511, 15.95], [-5.84, 7.958, 15.952], [-11.762, 4.593, 14.872], [-0.009, 4.451, 16.025], [-2.011, 1.207, 15.978], [-17.899, 14.363, 18.223], [-15.905, 11.939, 18.237], [-12.936, 10.865, 18.569], [-23.726, 15.005, 18.732], [-21.681, 12.723, 19.088], [-19.148, 11.441, 18.231], [-15.63, 15.926, 19.212], [-13.391, 14.2, 18.264], [-24.113, 11.2, 18.35], [-20.547, 15.643, 18.915], [-16.513, 13.904, 21.495], [-13.682, 11.836, 21.473], [-24.785, 13.269, 21.309], [-22.037, 14.629, 21.579], [-19.279, 12.616, 21.411], [-16.513, 10.699, 21.574], [-13.672, 15.172, 21.529], [-24.759, 16.688, 21.394], [-22.012, 11.126, 21.628], [-19.174, 16.019, 21.604], [-17.295, 15.492, 24.214], [-14.545, 13.45, 24.214], [-25.545, 14.811, 24.214], [-22.795, 16.172, 24.214], [-20.045, 14.131, 24.214], [-17.295, 12.089, 24.214], [-14.545, 10.048, 24.214], [-25.545, 18.213, 24.214], [-22.795, 12.77, 24.214], [-20.045, 10.728, 24.214], [-18.122, 13.728, 26.913], [-15.372, 11.686, 26.913], [-12.622, 9.645, 26.913], [-23.622, 14.408, 26.913], [-20.872, 12.367, 26.913], [-18.122, 10.325, 26.913], [-15.372, 15.088, 26.913], [-12.622, 13.047, 26.913], [-23.622, 17.81, 26.913], [-20.872, 15.769, 26.913]]}, "structure_relaxed_by_DFT": {"cell_angstrom": [[0.0, 6.805, 0.0], [-13.75, 3.402, 0.0], [0.0, 0.0, 32.413]], "elements": ["O", "O", "O", "O", "O", "O", "O", "La", "La", "La", "La", "La", "La", "La", "O", "O", "O", "O", "O", "O", "O", "La", "La", "La", "La", "La", "La", "La", "O", "O", "O", "O", "O", "O", "O", "O", "O", "O", "O", "O", "O", "O", "La", "La", "La", "La", "La", "La", "La", "O", "O", "O", "O", "O", "O", "O", "La", "La", "La", "La", "La", "La", "La", "O", "O", "O", "O", "O", "O", "O", "In", "In", "In", "In", "In", "In", "In", "In", "In", "In", "In", "In", "In", "In", "In", "In", "In", "In", "In", "In", "In", "In", "In", "In", "In", "In", "In", "In", "In", "In", "In", "In", "In", "In", "In", "In", "In", "In", "In", "In"], "positions_angstrom": [[-9.816, 5.675, 5.5], [-11.78, 9.077, 5.5], [-5.888, 5.675, 5.5], [-7.852, 2.272, 5.5], [-13.745, 5.675, 5.5], [-1.959, 5.675, 5.5], [-3.923, 2.272, 5.5], [-7.84, 4.549, 6.103], [-9.804, 7.951, 6.103], [-3.911, 4.549, 6.103], [-5.876, 7.951, 6.103], [-11.768, 4.549, 6.103], [-13.733, 7.951, 6.103], [-1.947, 1.147, 6.103], [-9.841, 3.388, 7.606], [-11.805, 6.79, 7.606], [-5.912, 3.388, 7.606], [-7.876, 6.79, 7.606], [-0.019, 6.79, 7.606], [-1.983, 3.388, 7.606], [-3.948, 6.79, 7.606], [-9.818, 5.673, 9.084], [-11.782, 9.076, 9.084], [-5.889, 5.673, 9.084], [-7.853, 2.271, 9.084], [-13.746, 5.673, 9.084], [-1.96, 5.673, 9.084], [-3.925, 2.271, 9.084], [-7.857, 4.536, 9.743], [-9.822, 7.939, 9.743], [-3.929, 4.536, 9.743], [-5.893, 7.939, 9.743], [-11.786, 4.536, 9.743], [0.0, 4.536, 9.743], [-1.964, 1.134, 9.743], [-9.816, 5.644, 11.629], [-11.806, 9.146, 11.522], [-5.902, 5.668, 11.573], [-7.818, 2.276, 11.475], [0.018, 2.247, 11.647], [-1.994, 5.659, 11.478], [-3.927, 2.259, 11.556], [-7.85, 4.48, 12.223], [-9.82, 7.985, 12.202], [-3.926, 4.538, 12.184], [-5.914, 7.948, 12.182], [-11.757, 4.537, 12.254], [-13.754, 7.977, 12.198], [-1.973, 1.081, 12.182], [-9.612, 3.186, 13.654], [-11.773, 7.161, 13.696], [-5.838, 3.362, 13.686], [-7.881, 6.954, 13.782], [-0.284, -0.164, 13.723], [-1.991, 3.432, 13.75], [-3.927, 6.782, 13.736], [-9.77, 5.75, 15.183], [-11.805, 9.06, 15.195], [-5.889, 5.71, 15.191], [-7.887, 2.291, 15.284], [-0.05, 2.274, 15.086], [-1.951, 5.689, 15.31], [-3.941, 2.298, 15.082], [-7.839, 4.59, 15.608], [-9.856, 7.953, 16.012], [-3.968, 4.529, 15.896], [-5.847, 7.965, 15.895], [-11.76, 4.585, 14.902], [-0.015, 4.469, 15.893], [-2.0, 1.196, 15.862], [-17.896, 14.388, 18.227], [-15.82, 11.959, 18.194], [-12.81, 10.812, 18.374], [-23.663, 15.064, 18.766], [-21.636, 12.64, 19.089], [-19.061, 11.409, 18.22], [-15.534, 15.927, 19.138], [-13.378, 14.124, 18.174], [-24.165, 11.295, 18.326], [-20.613, 15.651, 18.84], [-16.45, 13.746, 21.428], [-13.771, 11.794, 21.229], [-24.818, 13.294, 21.305], [-22.009, 14.542, 21.546], [-19.245, 12.456, 21.426], [-16.572, 10.534, 21.539], [-13.656, 15.136, 21.487], [-24.825, 16.635, 21.386], [-22.036, 10.984, 21.571], [-19.161, 15.83, 21.55], [-17.302, 15.539, 24.095], [-14.552, 13.498, 24.095], [-25.552, 14.859, 24.095], [-22.802, 16.22, 24.095], [-20.052, 14.178, 24.095], [-17.302, 12.137, 24.095], [-14.552, 10.096, 24.095], [-25.552, 18.261, 24.095], [-22.802, 12.817, 24.095], [-20.052, 10.776, 24.095], [-18.13, 13.775, 26.794], [-15.379, 11.734, 26.794], [-12.629, 9.692, 26.794], [-23.63, 14.456, 26.794], [-20.88, 12.414, 26.794], [-18.13, 10.373, 26.794], [-15.379, 15.136, 26.794], [-12.629, 13.095, 26.794], [-23.63, 17.858, 26.794], [-20.88, 15.817, 26.794]]}, "notes_on_the_results": {"warnings": ["The first layer's atoms have moved sideways against one another by 0.6 Å in rms, so that layer has turned or rearranged under the rest of the film, and the results are for that structure. In PET-MAD this placing takes 0.39 J/m² to part, against a median of 0.36 for all 16.", "The ceramic's top, from which the height is taken, is at its highest O, and 0.24 Å above the bare face's. Of the atoms in its outer 1 Å, 4 of 7 O have risen by 0.12 to 0.24 Å, 2 of 7 La have risen by 0.12 to 0.14 Å and 2 of 7 O have sunk by 0.17 to 0.87 Å. The rest have kept their heights within 0.1 Å."]}, "run_times": ["search of a film's placings with PET-MAD (110 atoms): 78 s on 16 vCPUs (AMD EPYC).", "r²SCAN+rVV10 relaxation of a slab, 5 runs (40 to 110 atoms): 32 to 549 s each on 16 vCPUs (AMD EPYC, Intel Xeon).", "r²SCAN+rVV10 levels of a slab (110 atoms): 120 s on 16 vCPUs (AMD EPYC)."]}